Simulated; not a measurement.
{"formula": "MoOF4", "space_group": "P2_1/c", "property": "lattice thermal conductivity", "of": {"temperature_K": 300}, "method": {"name": "the phonons' Boltzmann equation with three-phonon, four-phonon and isotope scattering, and wave-like tunnelling between branches, on forces from r²SCAN+rVV10", "program": "The DFT code, phono3py 4.13 and FourPhonon 1.3, with our own scripts for the force constants", "known_error": "In our tests near 300 K, some in PBEsol, crystals that were too anharmonic for this method or had imaginary modes came out at 0.3 to 4 times the measured value."}, "notes": ["An element's sites are numbered in the order in which the structure lists them.", "Wavevectors q are in the reciprocal axes of the conventional cell.", "The remaining notes are on the crystal's structure and ground state.", "In a wide-gap oxide of Ti, V, Nb, Ta, Mo or W, the gap in r²SCAN+rVV10 is typically 0 to 15% below the measured edge of absorption, by our tests."], "caution": "Some of these results are doubtful; see the notes after them.", "structure": {"cell": {"a": 5.364, "b": 16.391, "c": 7.669, "beta": 92.29}, "sites": [["Mo", "4e", 0.2334, 0.1087, 0.0928], ["Mo", "4e", 0.241, 0.6429, 0.0108], ["O", "4e", 0.0624, 0.6399, 0.8307], ["O", "4e", 0.3853, 0.0717, 0.9277], ["F", "4e", 0.0124, 0.1613, 0.3202], ["F", "4e", 0.0889, 0.582, 0.4723], ["F", "4e", 0.1926, 0.2158, 0.0279], ["F", "4e", 0.2305, 0.5375, 0.0917], ["F", "4e", 0.2496, 0.0241, 0.2503], ["F", "4e", 0.3007, 0.753, 0.0377], ["F", "4e", 0.4505, 0.1271, 0.5757], ["F", "4e", 0.5099, 0.1506, 0.2349]], "relaxed_in": "r²SCAN+rVV10", "starting_structure": "a measured one from the Crystallography Open Database"}, "values": {"conductivity_W_per_m_K": null}, "ground_state": {"method": "r²SCAN+rVV10", "program": "dft", "energy_above_hull_meV_per_atom": 0, "magnetic_order": "none"}, "notes_on_the_results": {"notes": ["The conductivity isn't settled, since the calculation gives its phonons a mean width of 11.9% of their frequencies, which is too wide for the method, whose limit is 8%. That width may be the method's error, since the crystal has stiff bonds, with phonons up to 1088 cm⁻¹, and where such bonds swing, as in a molecular ion, this method can overstate four-phonon scattering. Without four-phonon scattering, whose calculated rates are unsure once they are so high, the mean width would be 5.1%. The fitted force constants give no imaginary phonon.", "Much of the heat would pass by tunnelling between modes, which this method overestimates in a crystal of weakly bound layers, chains or molecules. The solution itself came to 0.51 W/(m K), as a mean over directions. That and the figures below may be far off, and count as no values. In our tests, crystals that were too anharmonic mostly came out at 0.4 to 0.9 times their measured conductivities, but CuI at 4 times. The force constants were fitted to the forces in 70 randomly displaced supercells, with Born charges found by perturbation theory with r²SCAN.", "By direction, the solution came to 0.67 W/(m K) along a, 0.40 along b and 0.45 along c. The lowest isn't settled, since much of it is tunnelling between modes, which this method overestimates across weakly bound layers or chains. The middle principal value, 0.45, may be too high, since 75% of it is tunnelling between modes, which this method overestimates across weakly bound chains or molecules.", "The heat capacity is 2.29 MJ/(m³ K). In displacements as large as classical thermal motion's, the cubic forces are 15% of the harmonic ones. The strongest bonds set that figure, which says little of a loosely held atom. Over all the modes, most of which carry little heat, the phonons' widths are on average 11.9% of their frequencies, and would be 5.1% without four-phonon scattering. Four-phonon collisions make 38% of the scattering of those that carry the heat.", "Half of the heat is carried by phonons below 36 cm⁻¹, and nine tenths below 310, in a spectrum that reaches 1088 and whose widest gap runs from 770 to 1067. Half is carried by free paths of over 1.1 nm, in modes that hold 1.9% of the heat capacity. Half is carried by phonons that are faster than 1.1 km/s, and half by those that live longer than 1.1 ps. These medians follow whichever modes still carry the heat, so more scattering can raise them.", "By frequency, in steps of 100 cm⁻¹ from zero, the shares of the heat are 69, 11, 10, 1, 0, 4 and 1%, with 5% above 700. By branch, counted from the lowest at each wavevector, the first 6 carry 16, 15, 7, 7, 6 and 3%, and the other 138 together 46%.", "These are the 8 modes with the largest shares of the heat on this mesh of 105 wavevectors, each with its number of equivalent wavevectors, its frequency, speed and lifetime, and their joint share: branch 1 at q = (0, 1/3, 0), ×2, 11 cm⁻¹, 1.5 km/s, 11 ps, 3.1%; branch 2 at q = (0, 1/3, 0), ×2, 12 cm⁻¹, 1.6 km/s, 9.0 ps, 2.8%; branch 1 at q = (1/7, 1/3, 0), ×4, 16 cm⁻¹, 1.5 km/s, 4.3 ps, 2.4%; branch 4 at q = (1/7, 0, 0), ×2, 28 cm⁻¹, 2.7 km/s, 2.0 ps, 2.3%; branch 1 at q = (0, 0, 1/5), ×2, 13 cm⁻¹, 1.5 km/s, 6.3 ps, 2.2%; branch 1 at q = (1/7, 0, 0), ×2, 13 cm⁻¹, 1.8 km/s, 4.2 ps, 2.2%; branch 3 at q = (0, 0, 1/5), ×2, 22 cm⁻¹, 2.2 km/s, 3.0 ps, 2.1%; branch 5 at q = (1/7, 1/3, 0), ×4, 33 cm⁻¹, 2.2 km/s, 1.6 ps, 1.9%. The modes nearest Γ also stand for the longer waves that the mesh misses, so their shares, and those of the lowest frequencies, depend on the mesh. The four-phonon rates are sampled at random, so the lifetime and share of a mode that is scattered mostly that way can be far off.", "It would be 31% higher without four-phonon scattering, the same with one isotope of each element, and 1% lower by relaxation times, which treat every collision as resisting the flow. Tunnelling between modes gives 69% of it, or 0.35 W/(m K), which is left out of the shares of the heat above. Our own correction for the longest sound waves, which phono3py's mesh samples poorly, gives 4% of the conductivity. In grains of 100 nm, whose walls scatter every phonon, it is 0.50 W/(m K), or 98% as much. That includes 0.35 W/(m K) of tunnelling, which was calculated again with the walls' scattering added to the modes' widths. Of the heat in those grains, tunnelling aside, half is carried below 37 cm⁻¹ and nine tenths below 315, and the lowest three branches carry 37%. Tunnelling isn't calculated again for the mean values without four-phonon scattering and with one isotope of each element, but is held at 0.35 W/(m K).", "By the fitted force constants, the lowest optical mode at Γ is 26 cm⁻¹, with 50% of its kinetic energy on Mo (28% on Mo2 and 22% on Mo1) and 41% on F; and the lowest mode of the waves that double the cell, at q = (0, 1/2, 0), is 16 cm⁻¹, moving the atoms mostly along c, with 51% of its kinetic energy on Mo (26% on Mo2 and 25% on Mo1) and 41% on F. Under 40 cm⁻¹ the fit can be off by tens of cm⁻¹, and can hide a weak instability. A mode can be low because its atoms are heavy, so these shares needn't show which atom is held most loosely.", "At 300 K its phonons are strongly damped. Heat then also shifts their frequencies, which is left out, and can change the value by a third or more. The widths and the four-phonon share may be too high, and the conductivity too low, since the crystal has stiff bonds, with phonons up to 1088 cm⁻¹, and where such bonds swing, as in a molecular ion, this method can overstate four-phonon scattering.", "In its harmonic spectrum, by frozen waves, a mode at Γ or on the zone's boundary is too soft, beside the calculation's noise, to be sure of its frequency or that it's real.", "The remaining notes are on the crystal's structure and ground state.", "Its volume ends 8% smaller than in the measured structure from which it began. The calculation leaves out thermal and zero-point expansion."]}, "run_times": {"this_property": ["Drawing of randomly displaced supercells: 7 s on 4 vCPUs (AMD EPYC).", "r²SCAN+rVV10 single point, 74 runs: from 12 s (144 atoms, 3 k-points) to 77 s (240 atoms, 4 k-points) on 16 vCPUs (AMD EPYC), summing to 35 min.", "r²SCAN DFPT permittivity and Born charges with their ground state (48 atoms, 18 k-points, further k-points of its own for the field's response): 54 s on 16 vCPUs (AMD EPYC).", "phono3py and FourPhonon, phonon Boltzmann transport with three-phonon scattering and randomly sampled four-phonon processes, after a fit of force constants to given forces (48 atoms, 105 three-phonon q-points): 29 min on 16 vCPUs (AMD EPYC).", "Together these used 17 vCPU-hours."]}}